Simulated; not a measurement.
{"film": "W", "face": "W(110)", "precursor": "WOCl4", "co_reactants": ["Al(CH3)3"], "about": "A calculated cycle of thermal atomic layer deposition (ALD), in growth on one face of the film itself, so it says nothing of nucleation on another material. Its values are calculated, and use a measurement only where they say so. The precursor and the process may never have been tried, and volatility wasn't calculated. * marks an adsorbed species, (g) a gas and (s) a solid. Formulas show which atoms are joined, and no multiple bonds.", "caveat": "In rev-vdW-DF2's tests of this slab with Cl, CO and an adatom, a finer k-mesh than the energies' moved an energy of adsorption by up to 0.04 eV (2.1%), a wider cell (where the site was the same) by 0.010 eV (0.5%), and more held layers by 0.02 eV (0.8%), where the percentages are of those energies' mean size.", "series": ["Thermal ALD on W(110) with Al(CH3)3, in which the metal's precursor changes", "Thermal ALD on W(110) from WOCl4, in which the co-reactant changes", "Thermal ALD from WOCl4 and Al(CH3)3, in which the film or its face changes"], "conditions": "WOCl4 at 10 Pa for 2 s, then Al(CH3)3 at 100 Pa for 10 s, each followed by 5 s in vacuum. Single Al(CH3)3 units are in equilibrium with larger molecules, which are taken to land as such units with no barrier.", "method": {"slab": "The slab was cut from the crystal at rev-vdW-DF2's lattice (a = 3.172 Å), and is 6.7 Å thick, with its lowest 50% of atoms held.", "dft": "Plane-wave PAW DFT in our DFT code. Each adsorbed fragment and each step was calculated alone on a slab about 11 to 14 Å wide. Learned potentials proposed poses and paths, and rev-vdW-DF2 gave the structures and the adsorbates' harmonic vibrations. r²SCAN+rVV10, optB88-vdW and RPBE are single points on those. optB88-vdW is close kin to rev-vdW-DF2, so their agreement shows little. RPBE has no dispersion, and can leave a molecule unbound on those structures, which acts as a false barrier to its landing, so its kinetics means little for bulky precursors.", "network": "The steps were listed by rule: the loss of each ligand, the scissions of small fragments, chosen transfers of H and of ligands, and the ways to volatile products. A step outside that list may be faster. A metal complex or silane that any of our cycles doses is taken only in the pose in which it lands, even where a step makes it on the face. Some have a form that is lower by 0.2 to about 2 eV, so such a step can be far too slow. No step here joins C* to C2*, which can matter. The co-reactant by itself runs on all this cycle's steps, which depend on the precursor's ligands, so its own deposit, and whether growth counts as self-limited, can differ greatly between cycles on one face.", "rates": "Harmonic transition-state theory, on the adsorbates' own modes less a saddle's lowest, with those under 50 cm⁻¹ raised to that, and ideal gases with their full entropy. There's no tunnelling, and equivalent paths count once. Diffusion and a molecule's landing in its adsorbed state are assumed to have no barrier. An atom joins or leaves a solid, with no barrier, as a bare adatom. On a flat face a lone one usually lies well above the solid, so the last ligand may leave more easily at a real step or island. A metal atom can also do so with one of the face's O, as at a kink, and in a further run with one halogen. Either can give etching, which may or may not be real. Where DFT's layers of a compound film's own elements, or of Al or Zn, gather into islands, atoms also pass straight between those and the solids, which can speed etching as well as growth, though a step's values are a lone adatom's. Other atoms first have to leave theirs.", "simulation": "Our own mean-field rate equations, with 15 sites a nm² and nothing fitted to measurements, ran from the clean face for up to 100 cycles. Residues can go on building up for thousands, so even a growth that isn't marked as still changing may later fall, or stop. By-products never return, one with a metal, Si or B but no C or H leaves no faster than its vapour pressure in that functional allows (where it isn't also a reactant, and the calculated solids and 100 Pa of O2 can make it up; RPBE's is often many powers of ten above the others', and can give false etching), and the face keeps its structure. In a cycle, residues stay on top and block the face, and a solid that their chemical potentials favour is only noted. The precursor was also run by itself, on the steps that all its cycles on this face share, and once more with its metal's carbides, nitrides, oxides and phosphides free to grow and one atomic layer of the film within reach. Any carbon of its own can also become graphite, with no barrier, in a third such run, and in no other. In those three its own O, and its N except on a nitride, are crowded as its other fragments are. No other solid has a surface of its own, so the model can miss the growth of an oxide that ends a real window. The cycles ended sooner only where they repeated exactly, or were very slow to integrate. Any others are marked as still changing if their deposit varied by over 5% plus 0.005 atoms a nm² in the last 30, unless they swing. A swing's mean can depend on the time steps. Bare foreign adatoms that are under 1e-20 a site name no solid, unless the face also holds islands of them, or bare carbon chains.", "crowding": "A fragment's binding weakens as in DFT's layers of it, or of one with the same two or more atoms other than H, and steeply beyond the densest, which a small cell can make too sharp for a large ligand. Any other, and NH3, is raised by the layer's spreading pressure times its van der Waals footprint, and if it's volatile by at most its binding. Any attraction in DFT's layers is left out, unless single atoms gather into islands. A gas with a calculated vapour pressure counts as volatile above 1e-4 Pa, a sharp switch that can itself start or stop the growth. Only this cycle's own layers lend their curves, so another cycle on this face may crowd the same fragment differently. A molecule that may lie on top of the layer takes almost no room, so one that evaporates slowly can pile up past a layer. A metal complex's saddle is raised as its reactants are, and any other by the mean of its two sides. There are no hydrogen bonds between unlike species, so NH3 and H2O are hindered too much. In 5678 of our rev-vdW-DF2 calculations of a fragment or a saddle in a layer of another, made after this rule was chosen, the mean rise was 0.52 eV, and 0.80 eV by this rule, whose mean error was 0.50 eV (77% of the rises' mean size). 40% of those layers were of O, CO, Cl or F, and 75% on pure metals. A full layer can jam, since a step's products need their whole size in it, which can give a false lack of growth. Growth can be very sensitive to those sizes: making one residue 7% smaller cut one cycle's a hundredfold, and giving fragments that differ only in H their own sizes, in place of one, moved some onsets by over 200 K, in several functionals alike. The model also assumes that H crowds only H, that bare metal atoms crowd only each other, that a co-reactant's own O, N, halogen, Si, B, Al or Zn species crowd only each other (but for O beside a halide or oxide precursor), and that all the rest crowd each other. In DFT's layers those groups do crowd each other. The assumption stands in for a real layer's defects and for reactions on top of it, so the groups' amounts can add up to more than a real face holds. One further run has a single group."}, "checks_against_measurements": ["This model missed our pass mark against published processes (70% of each outcome right, and temperatures within 50 K, better than guessing their median and 75% in order). So did an earlier version, whose cases guided its changes. It ran at its own doses, on flat faces, and is fitted to no case, but wasn't built blind to any. Growth counted, self-limited or not, at any temperature that the paper tried, unless one foreign solid stayed favoured. The figures are rev-vdW-DF2's. Its new cases are too few for a pass. Of 6 processes that grew the metal, it grew it in 3, but all of those are just old cases with one more dose. In 6 that grew an oxide or a nitride, it grew no metal, but nothing else either. For 7 precursors, its temperatures of decomposition were a mean 219 K from the published ones (42% of the absolute temperature; +162 K with its sign), or 120 K (23%; +40 K) if their carbon can become graphite, against 85 K for guessing their median. Many of the published ones are only upper bounds, and one is disputed. On the old cases, which are no test of the changes, it grew the metal in 19 of the 24 that did (RPBE in 4, and rev-vdW-DF2 in 2 if every adsorbate crowds every other), and wrongly in 3 of the 11 that didn't. It was off by 78 K (16%; +58 K) in 18 lowest reported temperatures of growth, against 47 K for guessing, and by 267 K (50%; +255 K) in 8 of decomposition, or 126 K (24%; +37 K) with graphite, against 86 K. Temperatures outside 50 to 650 °C count as those ends, and without graphite 9 of the 15 precursors didn't decompose below 650 °C. Most of the processes that grew the metal burn the ligands of Ru, Rh or Ir, and none confirms the model's growth from a chloride, or of a silicide or an aluminide.", "The model also missed our pass mark on published processes for Co, Cu, Ni, Pt, W and four nitrides, with no silicide or aluminide among them. They were listed beforehand, but the model was then changed after runs on closely related cycles, and a few weren't calculated. In rev-vdW-DF2 it grew the metal in 13 of 15 that did (7 if every adsorbate crowds every other, and 4 in RPBE), though two of those were only a Cu precursor's own decomposition. The count stayed at 13 until more of nitrogen's steps were added, which made it 14, but that came after these results had been seen, so the gain is no test. It grew the metal in just 2 of 12 more that had been set aside as poorer tests. It grew a conducting nitride in 2 of 10 that did, and only from 450 °C. Of 28 that gave an oxide, another nitride or nothing, it wrongly grew the conductor in 11 (4 with that crowding), and nothing in 14. With O₂ or O₃ as the only co-reactant, all 12 processes of Co, Cu, Ni and W really gave oxides, but it gave the metal in 7. It was off by a mean 122 K (23% of the absolute temperature; +89 K with its sign) in 11 lowest reported temperatures of growth, most of all on the nitrides, against 79 K for guessing their median. In 11 temperatures of decomposition, many only bounds and none on Cu or Ni, it was off by 264 K (51%; +264 K), or 135 K (26%; +84 K) with graphite, against 66 K. Those figures count as 650 °C the 2 that didn't grow below that, and the 7 that didn't decompose (1 with graphite).", "Against the tabulated enthalpies of 26 whole reactions of 12 precursors (halides, carbonyls and RuO₄), for each molecule of precursor, the mean absolute error was 1.57 eV (47% of the mean size) in rev-vdW-DF2, 1.59 (47%) in r²SCAN+rVV10, 1.94 (57%) in optB88-vdW and 1.76 (52%) in RPBE. Every one was too far uphill in every method, so the methods' spread doesn't show this error. VASP repeated three of them in all but RPBE, and was a further 0.05 to 0.36 eV uphill (2% to 13% of the error). In rev-vdW-DF2, 93 differences between them of over 0.3 eV (5.1 on average) were 15% off, and 95% had the right sign. So rev-vdW-DF2 missed our pass mark (0.5 eV and 15%). For 3 that burn two precursors' ligands, the mean absolute error was 5.53 eV (8.9% of the mean size) in rev-vdW-DF2, 4.46 (7.1%) in r²SCAN+rVV10, 5.67 (9.1%) in optB88-vdW and 4.88 (7.8%) in RPBE. So rev-vdW-DF2 missed our pass mark (the same).", "Against 15 barriers of small molecules on Ru, Rh, Ir and NiAl, derived from measurements (three are those of functionals that match molecular beams, one of them RPBE), the mean absolute error was 0.41 eV (46% of the mean size) in rev-vdW-DF2, 0.50 (55%) in r²SCAN+rVV10, 0.35 (39%) in optB88-vdW and 0.16 (18%) in RPBE. On average rev-vdW-DF2 put the 7 from the gas 0.56 eV (77%) too low, the 5 splittings on the surface 0.29 eV (31%) too low and the 3 recombinations 0.28 eV (22%) too high. In rev-vdW-DF2, 29 differences between them of over 0.2 eV (0.87 on average) were 58% off, and 86% had the right sign. So rev-vdW-DF2 missed our pass mark (0.2 eV and 25%, with differences under 50% off and 85% right in sign). RPBE met it. Trends between faces are barely tested. No measured case had a halogen, a precursor or a large ligand, or was on Mo or a silicide.", "Against 9 binding energies of H, O and small molecules on Ru, Rh and Ir, derived from measurements, the mean absolute error was 0.33 eV (29% of the mean size) in rev-vdW-DF2, 0.49 (43%) in r²SCAN+rVV10, 0.33 (29%) in optB88-vdW and 0.29 (25%) in RPBE. In rev-vdW-DF2, all of them were too strong. RPBE's error is mostly that of NH₃ and two alkanes, which it binds too weakly or not at all. In rev-vdW-DF2, 7 differences between them of over 0.2 eV (0.61 on average) were 25% off, and 100% had the right sign. So rev-vdW-DF2 missed our pass mark (0.2 eV and 25%, with differences under 50% off and 85% right in sign). Trends between faces are barely tested. No measured case had a halogen, a precursor or a large ligand, or was on Mo or a compound."], "this_network": {"fragments": 69, "steps": {"with a saddle": 114, "with no saddle on their lowest proposed path": 9, "with an estimated top": 7, "dropped, since a fragment of theirs falls apart by itself": 2}, "layers": 14}, "how_steps_are_given": "Each functional's list is the reaction energy and the barrier (electronic, in eV), and log10 of the rate constant per second at 200, 300 and 400 °C. All are for the bare face, and count from reactants that lie apart, so crowding changes them. A rate is the constant times each reactant's coverage, and a landing's is for one site at its dose's pressure. The bonds and the prefactor are rev-vdW-DF2's, and the prefactor goes with the electronic barrier at 300 °C. The lists of fastest steps rank only scissions, chosen transfers and desorption, and not additions or most other reverse steps, which may be faster.", "cycle": {"simulation": "rev-vdW-DF2's at 400 °C", "outcome": "no growth of W, with solid C favoured", "route": "A closed route for one unit of film, which doesn't run at any useful rate. It's pieced together from the commonest steps in any of that simulation's cycles, with a preference for taking up a co-reactant and for ordinary by-products.", "net": {"reaction": "WOCl4(g) + 4/3 Al(CH3)3(g) → W(s) + 4/3 AlCl3(g) + CO(g) + 3 CH4(g)", "electronic energy, and free energy at 200, 300 and 400 °C with each gas at 1 bar, in eV": {"rev-vdW-DF2": [-2.6, -4.21, -4.53, -4.84], "r²SCAN+rVV10": [-2.79, -4.4, -4.72, -5.03], "optB88-vdW": [-2.46, -4.07, -4.4, -4.71], "RPBE": [-2.72, -4.33, -4.65, -4.96]}, "agreement": "The functionals agree on the sign at 300 °C, where they differ by up to 0.32 eV, or 7% of its mean size.", "by_other_methods": {"about": "Enthalpy at 298 K, partly from measurement. The gases and the solid's free atoms are in each method, in Gaussians, with rev-vdW-DF2's vibrations. The atoms condense by their elements' measured enthalpies of sublimation (CRC Handbook, 2000), and a compound forms from its elements in rev-vdW-DF2. It has no spin–orbit coupling, whose lowering of a heavy atom would put deposition further downhill. No rate or simulation uses it. Against the tabulated enthalpies of 12 reductions of gaseous halides and oxides by H₂, the mean absolute error was 0.46 eV (20% of the mean size) in ωB97M-V, 0.55 (23%) in ωB97M(2) and 0.35 (15%) in CCSD(T). So ωB97M-V missed our pass mark (0.5 eV and 15%). On the 26 reactions by which the slabs' methods were checked, the mean absolute error was 0.72 eV (21% of the mean size) in ωB97M-V, 0.85 (25%) in ωB97M(2) and 0.32 (9.4%) in CCSD(T). On the 3 that burn ligands, the mean absolute error was 1.68 eV (2.7% of the mean size) in ωB97M-V, 1.68 (2.7%) in ωB97M(2) and 0.32 (2.1%) in CCSD(T) (on the 1 that gave a value). No scored case had Rh or Ir.", "enthalpy_at_25_°C_eV": {"CCSD(T)": -3.8, "ωB97M-V": -4.09, "ωB97M(2)": -3.29}}}, "doses": [{"dose": "WOCl4", "sum": "WOCl4(g) + Al* → W(s) + AlO* + 4 Cl*", "steps": [{"step": "WOCl4(g) → WOCl4*", "rev-vdW-DF2": [-4.74, 0.0, 3.6, 3.6, 3.6], "r²SCAN+rVV10": [-5.32, 0.0, 3.6, 3.6, 3.6], "optB88-vdW": [-4.64, 0.0, 3.6, 3.6, 3.6], "RPBE": [-2.7, 0.0, 3.6, 3.6, 3.6]}, {"step": "WOCl4* → WCl4* + O*", "rev-vdW-DF2": [-1.08, 0.14, 11.2, 11.5, 11.7], "r²SCAN+rVV10": [-1.16, 0.22, 10.4, 10.8, 11.1], "optB88-vdW": [-1.04, 0.13, 11.3, 11.6, 11.7], "RPBE": [-0.92, 0.09, 11.7, 11.9, 12.0], "bonds_at_the_saddle": "W–O 2.40 Å", "log10_prefactor": 12.7}, {"step": "WCl4* → WCl3* + Cl*", "note": "In DFT further bonds parted beyond its top.", "rev-vdW-DF2": [-0.52, 0.02, 12.6, 12.6, 12.6], "r²SCAN+rVV10": [-0.58, 0.0, 12.8, 12.8, 12.8], "optB88-vdW": [-0.53, 0.03, 12.5, 12.5, 12.6], "RPBE": [-0.84, 0.07, 12.1, 12.2, 12.3], "bonds_at_the_saddle": "W–Cl 2.79 Å", "log10_prefactor": 12.8}, {"step": "WCl3* → WCl2* + Cl*", "rev-vdW-DF2": [-0.89, 0.41, 8.5, 9.3, 9.8], "r²SCAN+rVV10": [-1.0, 0.43, 8.3, 9.1, 9.6], "optB88-vdW": [-0.84, 0.41, 8.5, 9.3, 9.8], "RPBE": [-0.68, 0.56, 6.9, 7.9, 8.6], "bonds_at_the_saddle": "W–Cl 2.46 Å", "log10_prefactor": 12.8}, {"step": "WCl2* → WCl* + Cl*", "rev-vdW-DF2": [0.08, 0.74, 5.3, 6.7, 7.7], "r²SCAN+rVV10": [-0.05, 0.8, 4.7, 6.2, 7.3], "optB88-vdW": [0.09, 0.75, 5.3, 6.7, 7.7], "RPBE": [-0.1, 0.79, 4.8, 6.3, 7.3], "bonds_at_the_saddle": "W–Cl 3.09 Å", "log10_prefactor": 13.2}, {"step": "WCl* → W* + Cl*", "rev-vdW-DF2": [-0.03, 0.47, 7.5, 8.4, 9.0], "r²SCAN+rVV10": [-0.03, 0.55, 6.6, 7.6, 8.3], "optB88-vdW": [0.03, 0.49, 7.3, 8.2, 8.8], "RPBE": [0.32, 0.77, 4.3, 5.7, 6.7], "bonds_at_the_saddle": "W–Cl 2.92 Å", "log10_prefactor": 12.5}, {"step": "Al* + O* → AlO*", "rev-vdW-DF2": [0.41, 0.48, 7.8, 8.7, 9.3], "r²SCAN+rVV10": [0.52, 0.62, 6.3, 7.5, 8.3], "optB88-vdW": [0.39, 0.47, 7.9, 8.8, 9.4], "RPBE": [0.47, 0.53, 7.2, 8.2, 8.9], "bonds_at_the_saddle": "Al–O 2.51 Å", "log10_prefactor": 12.9}, {"step": "W* → W(s)", "reaction_energy_eV": {"rev-vdW-DF2": -1.3, "r²SCAN+rVV10": -1.36, "optB88-vdW": -1.22, "RPBE": -1.2}}]}, {"dose": "Al(CH3)3", "sum": "4/3 Al(CH3)3(g) + AlO* + 4 Cl* → 4/3 AlCl3(g) + Al* + CO(g) + 3 CH4(g)", "steps": [{"step": "Al(CH3)3(g) → Al(CH3)3*", "times": "4/3", "rev-vdW-DF2": [-1.88, 0.0, 5.0, 4.9, 4.9], "r²SCAN+rVV10": [-2.29, 0.0, 5.0, 4.9, 4.9], "optB88-vdW": [-1.76, 0.0, 5.0, 4.9, 4.9], "RPBE": [-0.6, 0.0, 5.0, 4.0, 3.3]}, {"step": "Al(CH3)3* → Al(CH3)2* + CH3*", "times": "4/3", "rev-vdW-DF2": [-0.66, 0.05, 12.3, 12.4, 12.5], "r²SCAN+rVV10": [-0.7, 0.08, 11.9, 12.2, 12.3], "optB88-vdW": [-0.6, 0.02, 12.6, 12.7, 12.8], "RPBE": [-0.79, 0.0, 13.0, 13.1, 13.1], "bonds_at_the_saddle": "Al–C 2.16 Å", "log10_prefactor": 12.9}, {"step": "Al(CH3)2* → Al(CH3)* + CH3*", "times": "4/3", "note": "Its lowest proposed path had no saddle. Any further barrier is the height of a pose on that path over the lowest one.", "rev-vdW-DF2": [-0.77, 0.0, 13.0, 13.1, 13.1], "r²SCAN+rVV10": [-0.89, 0.0, 13.0, 13.1, 13.1], "optB88-vdW": [-0.66, 0.0, 13.0, 13.1, 13.1], "RPBE": [-0.68, 0.0, 13.0, 13.1, 13.1], "log10_prefactor": 13.1}, {"step": "AlO* → Al* + O*", "rev-vdW-DF2": [-0.41, 0.07, 11.9, 12.0, 12.1], "r²SCAN+rVV10": [-0.52, 0.1, 11.6, 11.8, 11.9], "optB88-vdW": [-0.39, 0.09, 11.7, 11.9, 12.0], "RPBE": [-0.47, 0.06, 12.0, 12.1, 12.2], "bonds_at_the_saddle": "Al–O 2.51 Å", "log10_prefactor": 12.6}, {"step": "CH3* → CH2* + H*", "rev-vdW-DF2": [-0.43, 0.58, 8.4, 9.3, 10.0], "r²SCAN+rVV10": [-0.52, 0.62, 8.0, 8.9, 9.6], "optB88-vdW": [-0.39, 0.6, 8.1, 9.1, 9.7], "RPBE": [-0.39, 0.62, 8.0, 9.0, 9.7], "bonds_at_the_saddle": "C–H 1.69 Å", "log10_prefactor": 14.4}, {"step": "CH2* → CH* + H*", "rev-vdW-DF2": [-0.88, 0.18, 11.9, 12.1, 12.2], "r²SCAN+rVV10": [-1.08, 0.09, 12.8, 12.9, 12.9], "optB88-vdW": [-0.86, 0.22, 11.4, 11.7, 11.9], "RPBE": [-0.92, 0.15, 12.2, 12.3, 12.5], "bonds_at_the_saddle": "C–H 1.46 Å", "log10_prefactor": 13.7}, {"step": "CH* → C* + H*", "rev-vdW-DF2": [0.11, 1.28, 0.6, 2.8, 4.4], "r²SCAN+rVV10": [0.01, 1.27, 0.7, 2.9, 4.4], "optB88-vdW": [1.33, 0.1, 2.3, 4.0], "RPBE": [0.25, 1.32, 0.2, 2.5, 4.1], "bonds_at_the_saddle": "C–H 1.58 Å", "log10_prefactor": 14.1}, {"step": "C* + O* → CO*", "rev-vdW-DF2": [1.85, 2.49, -13.0, -8.4, -5.2], "r²SCAN+rVV10": [2.06, 2.76, -15.9, -10.8, -7.2], "optB88-vdW": [1.81, 2.45, -12.6, -8.0, -4.9], "RPBE": [1.53, 2.36, -11.6, -7.2, -4.2], "bonds_at_the_saddle": "C–O 1.88 Å", "log10_prefactor": 13.5}, {"step": "CO* → CO(g)", "rev-vdW-DF2": [2.05, 2.05, -5.1, -1.4, 1.2], "r²SCAN+rVV10": [2.33, 2.33, -8.1, -3.9, -1.0], "optB88-vdW": [1.95, 1.95, -4.0, -0.5, 1.9], "RPBE": [1.52, 1.52, 0.5, 3.2, 5.1], "log10_prefactor": 16.6}, {"step": "Al(CH3)* + H* → Al* + CH4*", "times": "3", "rev-vdW-DF2": [0.79, 1.96, -7.9, -4.2, -1.7], "r²SCAN+rVV10": [0.98, 2.1, -9.3, -5.4, -2.7], "optB88-vdW": [0.75, 2.0, -8.3, -4.6, -2.0], "RPBE": [0.78, 2.04, -8.6, -4.9, -2.2], "bonds_at_the_saddle": "Al–C 2.14 Å, C–H 1.49 Å", "log10_prefactor": 13.0}, {"step": "CH4* → CH4(g)", "times": "3", "rev-vdW-DF2": [0.12, 0.12, 11.3, 11.3, 11.3], "r²SCAN+rVV10": [0.15, 0.15, 11.0, 11.0, 11.1], "optB88-vdW": [0.15, 0.15, 10.9, 11.0, 11.0], "RPBE": [-0.07, 0.0, 13.0, 13.0, 12.7], "log10_prefactor": 12.4}, {"step": "Al* + Cl* → AlCl*", "times": "3", "note": "Its top is the highest of several saddles.", "rev-vdW-DF2": [0.16, 0.56, 7.0, 8.1, 8.8], "r²SCAN+rVV10": [0.2, 0.69, 5.6, 6.9, 7.8], "optB88-vdW": [0.08, 0.55, 7.2, 8.2, 8.9], "RPBE": [-0.25, 0.58, 6.9, 8.0, 8.7], "bonds_at_the_saddle": "Al–Cl 2.56 Å", "log10_prefactor": 13.0}, {"step": "AlCl* + CH3* → Al(CH3)Cl*", "times": "5/3", "rev-vdW-DF2": [0.26, 0.87, 3.7, 5.4, 6.6], "r²SCAN+rVV10": [0.36, 1.01, 2.2, 4.1, 5.5], "optB88-vdW": [0.21, 0.77, 4.7, 6.2, 7.3], "RPBE": [0.31, 0.78, 4.6, 6.1, 7.2], "bonds_at_the_saddle": "Al–C 2.43 Å", "log10_prefactor": 13.0}, {"step": "Al(CH3)Cl* → Al(CH3)* + Cl*", "times": "5/3", "rev-vdW-DF2": [-0.35, 0.02, 12.2, 12.2, 12.3], "r²SCAN+rVV10": [-0.39, 0.04, 12.0, 12.1, 12.2], "optB88-vdW": [-0.35, 0.01, 12.3, 12.3, 12.4], "RPBE": [-0.4, 0.01, 12.3, 12.3, 12.4], "bonds_at_the_saddle": "Al–Cl 3.41 Å", "log10_prefactor": 12.5}, {"step": "AlCl* + Cl* → AlCl2*", "times": "4/3", "rev-vdW-DF2": [0.63, 0.67, 5.9, 7.1, 8.0], "r²SCAN+rVV10": [0.74, 0.79, 4.6, 6.0, 7.1], "optB88-vdW": [0.59, 0.61, 6.5, 7.6, 8.4], "RPBE": [0.81, 0.81, 4.2, 5.7, 6.9], "bonds_at_the_saddle": "Al–Cl 2.55 Å", "log10_prefactor": 13.0}, {"step": "AlCl2* + Cl* → AlCl3*, with no saddle by assumption", "times": "4/3", "note": "Many starts of AlCl3* fell apart as they relaxed on the learned potential PET-MAD, so the simulation lets it split and rejoin with no saddle, beside any path that has one. DFT didn't test that.", "reaction_energy_eV": {"rev-vdW-DF2": 0.33, "r²SCAN+rVV10": 0.37, "optB88-vdW": 0.22, "RPBE": 0.01}}, {"step": "AlCl3* → AlCl3(g)", "times": "4/3", "rev-vdW-DF2": [2.45, 2.45, -9.1, -4.7, -1.7], "r²SCAN+rVV10": [2.73, 2.73, -12.1, -7.2, -3.8], "optB88-vdW": [2.43, 2.43, -8.8, -4.5, -1.5], "RPBE": [1.43, 1.43, 1.9, 4.3, 6.0], "log10_prefactor": 16.9}]}]}, "competing_reactions": {"fastest_steps_of_each_reactant_and_ligand": {"WOCl4*": [{"step": "WOCl4* → WOCl3* + Cl*", "note": "Its lowest proposed path had no saddle. Any further barrier is the height of a pose on that path over the lowest one.", "rev-vdW-DF2": [-1.22, 0.0, 13.0, 13.1, 13.1], "r²SCAN+rVV10": [-1.28, 0.0, 13.0, 13.1, 13.1], "optB88-vdW": [-1.22, 0.0, 13.0, 13.1, 13.1], "RPBE": [-1.4, 0.0, 13.0, 13.1, 13.1], "log10_prefactor": 13.1}, {"step": "WOCl4* + Al* → WOCl3* + AlCl*", "rev-vdW-DF2": [-1.06, 11.4, 11.7, 11.9], "r²SCAN+rVV10": [-1.08, 0.26, 10.4, 10.9, 11.2], "optB88-vdW": [-1.14, 0.1, 12.1, 12.3, 12.4], "RPBE": [-1.66, 0.41, 8.8, 9.6, 10.1], "bonds_at_the_saddle": "W–Cl 2.47 Å, Cl–Al 2.97 Å", "log10_prefactor": 13.2}, {"step": "WOCl4* + Al(CH3)2* → WOCl3* + Al(CH3)2Cl*", "note": "Its top is the highest of several saddles.", "rev-vdW-DF2": [-0.88, 0.0, 11.6, 11.6, 11.5], "r²SCAN+rVV10": [-0.87, 0.0, 11.9, 11.8, 11.7], "optB88-vdW": [-0.96, 0.0, 13.0, 12.7, 12.4], "RPBE": [-1.1, 0.47, 6.5, 7.3, 7.9], "bonds_at_the_saddle": "W–Cl 3.19 Å, Al–Cl 2.22 Å", "log10_prefactor": 11.6}, {"step": "WOCl4* → WOCl4(g)", "rev-vdW-DF2": [4.74, 4.74, -31.9, -23.3, -17.2], "r²SCAN+rVV10": [5.32, 5.32, -38.1, -28.4, -21.6], "optB88-vdW": [4.64, 4.64, -30.9, -22.4, -16.5], "RPBE": [2.7, 2.7, -10.2, -5.4, -2.0], "log10_prefactor": 18.4}], "Al(CH3)3*": [{"step": "Al(CH3)3* → Al(CH3)2* + CH3*", "values": "as above"}, {"step": "Al(CH3)3* → Al(CH3)3(g)", "rev-vdW-DF2": [1.88, 1.88, -0.7, 2.8, 5.2], "r²SCAN+rVV10": [2.29, 2.29, -5.1, -0.9, 2.1], "optB88-vdW": [1.76, 1.76, 0.6, 3.8, 6.1], "RPBE": [0.6, 0.6, 12.9, 13.1, 13.1], "log10_prefactor": 19.3}], "CH3*": [{"step": "CH3* → CH2* + H*", "values": "as above"}, {"step": "CH3* + O* → CH2* + OH*", "rev-vdW-DF2": [0.86, 1.4, -0.7, 1.7, 3.4], "r²SCAN+rVV10": [0.89, 1.47, -1.5, 1.0, 2.8], "optB88-vdW": [0.88, 1.46, -1.4, 1.1, 2.9], "RPBE": [0.9, 1.45, -1.3, 1.2, 3.0], "bonds_at_the_saddle": "C–H 1.59 Å, H–O 1.21 Å", "log10_prefactor": 14.0}, {"step": "CH3* → CH3(g)", "rev-vdW-DF2": [2.71, 2.71, -11.5, -6.5, -3.1], "r²SCAN+rVV10": [2.76, 2.76, -11.9, -6.9, -3.4], "optB88-vdW": [2.58, 2.58, -10.0, -5.3, -2.1], "RPBE": [2.09, 2.09, -4.8, -1.1, 1.5], "log10_prefactor": 17.3}]}, "the_precursor_alone": {"about": "One dose and purge of the precursor on the clean face at 400 °C, in rev-vdW-DF2's simulation.", "gases_given_off_less_taken_up_per_nm2": {"WOCl4(g)": -5.4, "WOCl3(g)": 2.6, "Cl2(g)": 1.2, "WO2Cl2(g)": 0.52, "WCl4(g)": 0.2}, "left_on_each_nm2": {"Cl*": 9.3, "O*": 1.7}, "doubt": "For its gases to leave at 400 °C, the model's crowding has to weaken their binding: WOCl3's by at least 2.3 eV, Cl2's by at least 3.4 eV and WO2Cl2's by at least 1.5 eV. On a real face they may stay, or react in another way.", "one_of_its_routes": "WOCl4(g) → WOCl3(g) + Cl*", "steps": [{"step": "WOCl4(g) → WOCl4*", "values": "as above"}, {"step": "WOCl4* → WOCl3* + Cl*, with no saddle by assumption", "note": "Many starts of WOCl4* fell apart as they relaxed on the learned potential PET-MAD, so the simulation lets it split and rejoin with no saddle, beside any path that has one. DFT didn't test that.", "reaction_energy_eV": {"rev-vdW-DF2": -1.22, "r²SCAN+rVV10": -1.28, "optB88-vdW": -1.22, "RPBE": -1.4}}, {"step": "WOCl3* → WOCl3(g)", "rev-vdW-DF2": [5.07, 5.07, -33.8, -24.6, -18.1], "r²SCAN+rVV10": [5.44, 5.44, -37.8, -27.9, -20.9], "optB88-vdW": [5.01, 5.01, -33.2, -24.1, -17.7], "RPBE": [3.43, 3.43, -16.4, -10.2, -5.9], "log10_prefactor": 20.0}]}, "by_thermodynamics": {"about": "Each reactant's most favourable overall reaction by itself or with the film, whatever its rate, among the calculated solids and this network's gases, by rev-vdW-DF2's free energy at 300 °C.", "WOCl4": "none", "Al(CH3)3": {"reaction": "13/4 W(s) + Al(CH3)3(g) → 1/4 WAl4(s) + 3 WC(s) + 9/2 H2(g)", "electronic energy, and free energy at 200, 300 and 400 °C with each gas at 1 bar, in eV": {"rev-vdW-DF2": [-0.54, -2.71, -3.0, -3.29], "r²SCAN+rVV10": [-0.1, -2.28, -2.56, -2.85], "optB88-vdW": [-0.28, -2.45, -2.74, -3.03], "RPBE": [0.83, -1.34, -1.63, -1.92]}, "agreement": "The functionals agree on the sign at 300 °C, where they differ by up to 1.37 eV, or 55% of its mean size."}}, "decomposition_in_the_gas": {"method": "Single points in Gaussian bases in our DFT code, on PBE0-D3(BJ) structures, for the single steps that a search with the learned potential OrbMol-v2 found likeliest. Saddles have transition-state theory's rates, and bonds that break without one a ceiling, from rejoining at every collision. The rates are for 10 Pa of the vapour in 100 Pa of N2, and are forward ones alone, so less is lost where the products rejoin. Surfaces, chains and routes of several steps aren't counted, and can be far faster. Against 5 measured rates of silanes' and aluminium alkyls' eliminations at high pressure, the rates were off by a mean factor of 18.1 in ωB97M-V, 19.8 in PBE0-D3(BJ) and 86.0 in r²SCAN-D4. As free-energy barriers, in ωB97M-V, 8 differences between them of over 0.2 eV (0.68 on average) were 29% off, and 100% had the right sign. So ωB97M-V missed our pass mark (tenfold, with differences under 50% off and 85% right in sign). No transition metal's rate was checked, nor the slowing at low pressure. These rates aren't in the simulation.", "WOCl4": {"fastest_at_400_°C": "WOCl4 → WOCl3 + Cl", "log10 of a ceiling on the calculated channels' forward rate per second at 200, 300 and 400 °C": {"ωB97M-V": [-11.9, -7.3, -4.2], "PBE0-D3(BJ)": [-13.7, -8.6, -5.3], "r²SCAN-D4": [-15.8, -10.2, -6.5], "ωB97M(2)": [-13.5, -8.5, -5.1], "CCSD(T)": [-12.6, -7.8, -4.6]}}, "Al(CH3)3": {"fastest_at_400_°C": "Al(CH3)3 → Al(CH3)2 + CH3", "log10 of a ceiling on the calculated channels' forward rate per second at 200, 300 and 400 °C": {"ωB97M-V": [-21.6, -14.8, -9.9], "PBE0-D3(BJ)": [-18.9, -12.6, -8.1], "r²SCAN-D4": [-17.6, -11.4, -7.1], "ωB97M(2)": [-21.1, -14.3, -9.6], "CCSD(T)": [-20.3, -13.7, -9.0]}}}}, "simulated_growth": {"about": "Simulated every 25 °C. Growth is the metal's atoms a nm² in the last cycle, and counts from 0.15. It's unlimited, as in chemical vapour deposition, if it's over 30 or if a dose of the precursor by itself still deposits over a quarter as much after 200 to 1,900 s of it, on the shared steps, which lack any traps or routes that this cycle's add. That deposit may then still be changing, by tenfold or more. What one reactant deposits otherwise is named at about that share, and etching is a net loss of the metal. Such rates assume an endless supply of gas. Self-limited growth needn't be saturated, since the cycle may clear the residues that stop a reactant by itself. A window is where growth is self-limited, the metal's share of the deposit is within 9 at.% of the film's, the precursor doesn't go on depositing with its residues, and no foreign solid is named. One is named only if it's favoured at the end of every dose (in unlimited growth, of the precursor's), among the elements and the incomplete set of compounds, nearly all binary, that were calculated. The face also has to hold over one atom a nm² of each of its foreign elements, even if only in whole ligands, so a solid may be favoured within a window too. Of several, the one that gains most for each of its atoms is named, though another may be more stable. Where the cycles swing, and no solid passes that test in all of them, one that passes it in over half of them is named. All four functionals put every checked deposition from a halide, a carbonyl or RuO4 too far uphill, by about half of its enthalpy's mean size, so a lack of growth, or etching, may be false even where they agree.", "doubt": "WCl4 leaves as fast as its vapour pressure in the model allows at 75 °C in r²SCAN+rVV10. That rate is an upper bound, and the pressure can be several powers of ten off, so any etching, onset or end of growth there is unsure.", "rev-vdW-DF2": {"outcomes": {"50 to 650 °C": "no growth of W, with solid C favoured"}, "°C": [100, 150, 200, 250, 300, 350, 400], "W in a cycle": [0, 0, 0, 0, 0, 0, 0], "W from the precursor alone": [0.021, 0, 0, 0, 0, 0, 0], "still_changing_in_the_last_cycle": "550 and 625 to 650 °C", "at_400_°C_where_the_cycles_give_no_growth": {"left_on_each_nm2": {"Al*": 7.5, "Al(CH3)*": 7.1, "C2*": 7.0, "AlO*": 1.0}}}, "r²SCAN+rVV10": {"outcomes": {"50 to 325 °C": "no growth of W, with solid C favoured", "350 °C": "no growth of W, with solid Al2O3 favoured", "375 °C": "no growth of W, with solid C favoured", "400 to 625 °C": "no growth of W, with solid Al2O3 favoured", "650 °C": "no growth of W, with solid C favoured"}, "°C": [100, 150, 200, 250, 300, 350, 400], "W in a cycle": [0, 0, 0, 0, 0, 0, 0], "W from the precursor alone": [0, 0, 0, 0, 0, 0, 0], "at_400_°C_where_the_cycles_give_no_growth": {"left_on_each_nm2": {"C2*": 6.6, "Al*": 4.3, "AlO*": 3.9, "Al(CH3)*": 2.4}}}, "optB88-vdW": {"outcomes": {"50 to 650 °C": "no growth of W, with solid C favoured"}, "°C": [100, 150, 200, 250, 300, 350, 400], "W in a cycle": [0, 0, 0, 0, 0, 0, 0], "W from the precursor alone": [0.02, 0, 0, 0, 0, 0, 0], "still_changing_in_the_last_cycle": "100 and 650 °C", "where_the_layer_swings_from_cycle_to_cycle_so_that_the_last_ones'_mean_is_given": "500 to 575 °C", "at_400_°C_where_the_cycles_give_no_growth": {"left_on_each_nm2": {"Al*": 10, "C2*": 7.0, "Al(CH3)*": 6.4, "AlO*": 1.4}}}, "RPBE": {"outcomes": {"50 to 650 °C": "no growth of W, with solid C favoured"}, "°C": [100, 150, 200, 250, 300, 350, 400], "W in a cycle": [0, 0, 0, 0, 0, 0, 0], "W from the precursor alone": [0, 0, 0, 0, 0, -0.009, -0.38], "at_400_°C_where_the_cycles_give_no_growth": {"left_on_each_nm2": {"C2*": 7.0, "Al*": 5.6, "Al(CH3)*": 5.0}}}, "rev-vdW-DF2, if every adsorbate crowds every other": {"50 to 75 °C": "no growth of W", "100 to 125 °C": "no growth of W, with solid WCl2 favoured", "150 °C": "no growth of W, with solid WCl4 favoured", "175 to 275 °C": "no growth of W, with solid WCl3 favoured", "300 to 475 °C": "no growth of W", "500 °C": "etching", "525 to 600 °C": "no growth of W, with solid WC favoured", "625 °C": "self-limited growth", "650 °C": "no growth of W, with solid W17O47 favoured"}, "rev-vdW-DF2, if a metal atom can join or leave the film with one halogen, as at a kink": {"50 to 650 °C": "no growth of W, with solid C favoured"}}, "one_simulated_cycle": {"about": "Cycle 100 of rev-vdW-DF2's simulation at 400 °C, on each nm². Only the largest amounts are given.", "doses": [{"dose": "WOCl4", "gases_given_off_less_taken_up": {"CH3(g)": 0.018}, "left_after_its_purge": {"Al*": 7.4, "Al(CH3)*": 7.1, "C2*": 7.0, "AlO*": 1.0}}, {"dose": "Al(CH3)3", "gases_given_off_less_taken_up": {"CH3(g)": 0.1, "Al(CH3)3(g)": -0.043}, "left_after_its_purge": {"Al*": 7.5, "Al(CH3)*": 7.1, "C2*": 7.0, "AlO*": 1.0}}], "atoms_still_piling_up_in_each_cycle": {"Al": 0.042, "H": 0.013}}, "simulated_window_up_to_400_°C": {"rev-vdW-DF2": "none", "r²SCAN+rVV10": "none", "optB88-vdW": "none", "RPBE": "none", "agreement": "No functional has one.", "rev-vdW-DF2, if every adsorbate crowds every other": "none", "rev-vdW-DF2, if a metal atom can join or leave the film with one halogen, as at a kink": "none"}}